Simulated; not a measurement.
{"formula": "Ta3W(PO4)6", "space_group": "R3", "property": "phonon spectrum", "method": {"name": "harmonic phonons by finite displacements in r²SCAN+U", "program": "The DFT code for the forces and phonopy 4.13 for the interpolation, with our own scripts for the force constants and sums", "known_error": "In our tests of r²SCAN on magnetic insulators, mostly with a U, the highest optical frequency at Γ, without any longitudinal shift, was typically 1% from the measured one and at worst 35% (17 crystals), and the entropy, which lacks the spins' part, up to 22% too low (4)."}, "notes": ["The force constants are from frozen waves at 4 distinct wavevectors, on a superlattice that is at least 17 Å across.", "The LO–TO splitting is from Born charges and ε∞ found by perturbation theory with PBEsol+U, on the crystal as relaxed in PBEsol+U, with a U of 6.2 eV on W, so the longitudinal modes and the highest frequency are less sure than the rest.", "The sums over the modes are given whether or not the crystal survives to each temperature, and leave out anharmonicity, thermal expansion and the spins' part.", "An instability between the calculated wavevectors could be missed, as could a weak one to a uniform strain.", "The Debye temperature is that of a Debye spectrum with the same mean frequency, and can lie far from the usual one, which rests on the sound waves.", "The dispersion's lines are in the reciprocal axes of the conventional cell, and run from Γ up to the wave that doubles the primitive cell. A point with * is interpolated, which is least sure for the lowest branches, and can make a real mode imaginary. At ζ = 0 the longitudinal modes have their shift for that direction. Only the lowest and the highest modes are listed, and … stands for the rest.", "Wavevectors q are in the reciprocal axes of the conventional cell.", "The values leave out spin–orbit coupling.", "The remaining notes are on the crystal's structure and ground state.", "The gap in r²SCAN+U may be too narrow, but a U on Mo or W can also open a gap in a crystal that is really a metal.", "The magnetic orders were compared without spin–orbit coupling, which is strong on W, and can change which is lowest.", "r²SCAN+U can choose the wrong magnetic order, or give one to a crystal that really has none."], "caution": "The crystal's structure or ground state is in some doubt; see the notes after the results.", "structure": {"cell": {"a": 8.679, "c": 22.36}, "sites": [["Ta", "3a", 0, 0, 0], ["Ta", "3a", 0, 0, 0.2151], ["Ta", "3a", 0, 0, 0.4986], ["W", "3a", 0, 0, 0.7143], ["P", "9b", 0.0048, 0.7208, 0.1067], ["P", "9b", 0.0508, 0.3823, 0.2747], ["O", "9b", -0.004, 0.1867, 0.2622], ["O", "9b", 0.0213, 0.1949, 0.5513], ["O", "9b", 0.0509, 0.847, 0.0526], ["O", "9b", 0.0583, 0.8369, 0.7679], ["O", "9b", 0.1715, 0.444, 0.3277], ["O", "9b", 0.1494, 0.6604, 0.8299], ["O", "9b", 0.1762, 0.4576, 0.6185], ["O", "9b", 0.1611, 0.685, 0.1147]], "relaxed_in": "r²SCAN+U (U = 3 eV on W)", "starting_structure": "a guess, made by putting other elements into a known structure and scaling its cell"}, "values": {"has_imaginary_modes": false, "highest_frequency_cm-1": 1282, "optical_frequencies_at_gamma_cm-1": [63, 63, 90, 106, 112, 112, 118, 118, 122, 129, 129, 135, 136, 136, 156, 156, 160, 166, 187, 198, 198, 205, 205, 213, 221, 225, 225, 232, 263, 263, 264, 272, 272, 299, 306, 306, 308, 313, 313, 323, 323, 331, 355, 355, 371, 380, 380, 405, 405, 422, 423, 423, 432, 437, 437, 437, 455, 548, 548, 552, 562, 562, 565, 575, 575, 586, 586, 589, 592, 636, 637, 637, 655, 655, 661, 931, 931, 939, 950, 950, 962, 965, 965, 977, 977, 1061, 1061, 1063, 1081, 1081, 1120, 1173, 1173, 1176, 1196, 1196, 1206, 1224, 1282], "frequencies_at_zone_boundary_cm-1": {"q = (1/2, 0, 1/2)": [44, 53, 62, 65, 74, 81, 87, 96, 100, 108, 118, 125, 131, 135, 138, 142, 150, 153, 159, 163, 184, 184, 195, 201, 208, 208, 214, 218, 221, 230, 232, 239, 242, 268, 274, 277, 300, 306, 308, 314, 320, 324, 328, 332, 348, 356, 360, 369, 389, 398, 404, 407, 416, 418, 427, 428, 435, 436, 442, 455, 548, 551, 558, 561, 568, 572, 575, 578, 582, 587, 589, 592, 639, 640, 642, 648, 654, 660, 934, 937, 939, 945, 957, 961, 968, 978, 979, 1046, 1057, 1062, 1076, 1083, 1095, 1135, 1161, 1168, 1179, 1187, 1224, 1229, 1255, 1277], "q = (0, 1/2, 1)": [56, 58, 67, 72, 74, 82, 85, 90, 94, 99, 104, 108, 117, 120, 135, 144, 147, 155, 160, 172, 182, 188, 197, 199, 203, 205, 214, 220, 231, 235, 245, 251, 253, 265, 272, 274, 300, 302, 309, 312, 318, 320, 329, 331, 334, 348, 364, 367, 391, 399, 400, 404, 412, 418, 428, 430, 434, 436, 441, 454, 549, 556, 558, 561, 564, 570, 574, 578, 582, 585, 590, 591, 639, 641, 648, 650, 651, 659, 931, 933, 935, 949, 960, 962, 967, 977, 980, 1044, 1060, 1067, 1072, 1081, 1094, 1133, 1154, 1172, 1177, 1185, 1223, 1234, 1250, 1278], "q = (0, 0, 3/2)": [59, 69, 69, 78, 84, 84, 90, 90, 104, 107, 107, 117, 131, 131, 135, 140, 140, 162, 162, 162, 173, 194, 198, 198, 207, 214, 214, 217, 221, 221, 235, 243, 243, 270, 270, 286, 302, 309, 309, 312, 316, 316, 330, 330, 338, 338, 373, 393, 393, 397, 402, 402, 425, 425, 425, 426, 432, 432, 439, 457, 556, 556, 557, 561, 562, 562, 578, 578, 583, 583, 589, 592, 643, 643, 648, 648, 650, 658, 932, 932, 945, 945, 960, 965, 965, 980, 980, 1021, 1060, 1060, 1083, 1083, 1094, 1139, 1172, 1172, 1184, 1197, 1197, 1230, 1255, 1277]}, "dispersion_cm-1": {"(ζ, 0, 0)": {"ζ = 0": [0, 0, 0, 63, 63, 90, 106, 112, 112, 118, 118, 122, 129, 129, 135, 136, 136, 156, 157, "…", 1196, 1206, 1224, 1247, 1282], "ζ = 3/4*": [48, 58, 63, 71, 78, 81, 89, 98, 103, 106, 112, 122, 124, 128, 138, "…", 1189, 1215, 1229, 1254, 1278], "ζ = 3/2": [56, 58, 67, 72, 74, 82, 85, 90, 94, 99, 104, 108, 117, 120, 135, "…", 1185, 1223, 1234, 1250, 1278]}, "(ζ, ζ, 0)": {"ζ = 0": [0, 0, 0, 63, 63, 90, 106, 112, 112, 118, 118, 122, 129, 129, 135, 136, 136, 156, 157, "…", 1196, 1206, 1224, 1247, 1282], "ζ = 1/3*": [47, 53, 63, 69, 75, 79, 82, 87, 93, 104, 114, 119, 126, 134, 137, "…", 1184, 1224, 1233, 1252, 1277], "ζ = 1/2": [56, 58, 67, 72, 74, 82, 85, 90, 94, 99, 104, 108, 117, 120, 135, "…", 1185, 1223, 1234, 1250, 1278]}, "(0, 0, ζ)": {"ζ = 0": [0, 0, 0, 63, 63, 90, 106, 112, 112, 118, 118, 122, 129, 129, 135, 136, 136, 156, 156, 161, 170, 187, 198, 198, "…", 1196, 1196, 1205, 1212, 1250, 1282], "ζ = 3/4*": [36, 38, 43, 72, 75, 86, 104, 105, 109, 110, 119, 121, 126, 130, 131, "…", 1196, 1198, 1223, 1253, 1280], "ζ = 3/2": [59, 69, 69, 78, 84, 84, 90, 90, 104, 107, 107, 117, 131, 131, 135, 140, 140, 161, 162, 162, 173, 194, "…", 1184, 1197, 1197, 1230, 1255, 1277]}}, "density_of_states": {"bin_width_cm-1": 100, "percent_of_modes": [8, 15, 13, 13, 10, 12, 6, 0, 0, 9, 6, 5, 4]}, "mean_frequency_cm-1": 503, "mean_frequency_by_element_cm-1": {"Ta": 190, "W": 165, "P": 657, "O": 518}, "debye_temperature_of_the_mean_frequency_K": 966, "widest_gap_cm-1": 269, "branch_groups": [{"branches": 36, "range_cm-1": [0, 286], "kinetic_energy_percent": {"O": 62, "Ta": 21}}, {"branches": 23, "range_cm-1": [298, 442], "kinetic_energy_percent": {"O": 89}}, {"branches": 1, "range_cm-1": [454, 458], "kinetic_energy_percent": {"O": 95}}, {"branches": 12, "range_cm-1": [547, 593], "kinetic_energy_percent": {"O": 56, "P": 42}}, {"branches": 6, "range_cm-1": [636, 661], "kinetic_energy_percent": {"O": 60, "P": 37}}, {"branches": 4, "range_cm-1": [930, 951], "kinetic_energy_percent": {"O": 67, "P": 33}}, {"branches": 3, "range_cm-1": [957, 968], "kinetic_energy_percent": {"O": 68, "P": 32}}, {"branches": 2, "range_cm-1": [975, 981], "kinetic_energy_percent": {"O": 72, "P": 28}}, {"branches": 1, "range_cm-1": [1021, 1047], "kinetic_energy_percent": {"O": 81, "P": 18}}, {"branches": 4, "range_cm-1": [1057, 1083], "kinetic_energy_percent": {"O": 91}}, {"branches": 1, "range_cm-1": [1093, 1104], "kinetic_energy_percent": {"O": 96}}, {"branches": 1, "range_cm-1": [1120, 1140], "kinetic_energy_percent": {"O": 86, "P": 14}}, {"branches": 6, "range_cm-1": [1150, 1234], "kinetic_energy_percent": {"O": 69, "P": 31}}, {"branches": 1, "range_cm-1": [1247, 1255], "kinetic_energy_percent": {"O": 68, "P": 32}}, {"branches": 1, "range_cm-1": [1277, 1282], "kinetic_energy_percent": {"O": 63, "P": 37}}], "zero_point_energy_meV_per_atom": 93.6, "vibrational_free_energy_meV_per_atom": {"50 K": 93, "100 K": 92, "200 K": 84, "298 K": 70, "600 K": -5, "1000 K": -154}, "vibrational_entropy_J_per_K_mol_atoms": {"50 K": 1.4, "100 K": 4.5, "200 K": 11.0, "298 K": 16.7, "600 K": 29.9, "1000 K": 41.4}, "isochoric_heat_capacity_J_per_K_mol_atoms": {"50 K": 2.7, "100 K": 6.6, "200 K": 12.4, "298 K": 16.0, "600 K": 21.3, "1000 K": 23.4}, "isochoric_specific_heat_at_298_K_J_per_g_K": 0.42, "mean_on_site_force_constant_N_per_m": {"Ta": 597, "W": 433, "P": 1012, "O": 373}, "rms_displacement_along_one_axis_at_298_K_Å": {"Ta": 0.063, "W": 0.068, "P": 0.072, "O": 0.109}, "rms_displacement_along_one_axis_at_0_K_Å": {"Ta": 0.027, "W": 0.029, "P": 0.039, "O": 0.061}, "rms_displacement_by_axis_at_298_K_Å": {"Ta": {"c": 0.065, "perpendicular to c": 0.062}, "W": {"c": 0.071, "perpendicular to c": 0.066}, "P": {"c": 0.076, "perpendicular to c": 0.07}, "O": {"c": 0.112, "perpendicular to c": 0.107}}}, "ground_state": {"method": "r²SCAN+U", "program": "dft", "energy_above_hull_meV_per_atom": 0, "magnetic_order": "ferromagnetic", "kind_of_order_is_decided_in_this_method": false}, "notes_on_the_results": {"notes": ["The optical frequencies at Γ are without the shift of the longitudinal modes, which takes none above the highest.", "The zone's boundary is listed only where a wave doubles the cell. The softest mode there has 49% of its kinetic energy on O, 21% on W, 16% on Ta and 14% on P. O moves furthest.", "The forces are those of its calculated ferromagnetic order at 0 K.", "The remaining notes are on the crystal's structure and ground state.", "The magnetic order is undecided, since the lowest states are too close to rank with confidence. The spins lie 8.7 Å or more apart and hardly couple, so they would be paramagnetic at all but the lowest temperatures."]}, "run_times": {"this_property": ["r²SCAN+U single point, 307 runs (spin-polarised): from 31 s (34 atoms, 4×4×4 k-mesh) to 5.3 min (68 atoms, 32 k-points) on 16 vCPUs, summing to 11 h.", "PBEsol+U single point (34 atoms, 25 k-points, spin-polarised): 48 s on 4 vCPUs (Intel Xeon).", "PBEsol+U single point (34 atoms, 98 k-points, spin-polarised): 44 s on 16 vCPUs (Intel Xeon).", "PBEsol+U relaxation (34 atoms, 25 k-points, spin-polarised, 6 steps): 26 s on 16 vCPUs (Intel Xeon).", "PBEsol+U single point with band energies, 3 runs (34 atoms, 98 k-points, spin-polarised): from 38 s (bands at 44 k-points) to 88 s (bands at 34 k-points) on 16 vCPUs, summing to 3.2 min.", "PBEsol+U DFPT permittivity and Born charges with their ground state (34 atoms, 3×3×3 k-mesh, further k-points of its own for the field's response, spin-polarised): 83 s on 16 vCPUs (Intel Xeon).", "phonopy, phonon spectrum and thermal properties from given force constants (34 atoms): 16 s on 4 vCPUs (AMD EPYC).", "phonopy, phonon density of states from given force constants (34 atoms): 7 s on 4 vCPUs (AMD EPYC).", "phonopy, phonon dispersion from given force constants (34 atoms): 2 s on 4 vCPUs (AMD EPYC).", "Together these used 182 vCPU-hours."]}}